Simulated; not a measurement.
{"formula": "Rb2CoF6", "space_group": "Fm-3m", "property": "refractive index and optical absorption", "method": {"name": "r²SCAN+U by independent particles, moved to HSE06's gap, without excitons, local fields, phonons or spin–orbit coupling", "program": "dft", "known_error": "We have no test on magnets, and in our tests on 54 other crystals with direct gaps over 1.2 eV, it missed the refractive index measured below the gap by 3% on average."}, "notes": ["Those differ slightly, which adds to the error of any difference between the runs, and can by itself fail a check.", "In a magnet one shift for all transitions is crude, and those within an ion's own shell, which colour many such crystals, are missing. Its magnetic order, with its orbitals, has less symmetry than the given structure, and so adds to any difference between polarisations. Domains, or warmth, would average that part out.", "The onsets share the error of HSE06's gap. In our tests on 44 magnetic insulators of 3d metals, HSE06 missed the measured gap, mostly an edge of absorption, by 0.7 eV on average, and was usually too wide.", "The remaining notes are on the crystal's structure and ground state.", "In our tests on five chlorides and bromides, the gap in r²SCAN with a U was up to 1.5 eV too narrow. We have tested no fluoride, whose gap may be several eV too narrow.", "r²SCAN+U can choose the wrong magnetic order, or give one to a crystal that really has none.", "With a U, an order of the d orbitals can distort a crystal far more than it really does."], "caution": "Some of these results are doubtful; see the notes after them.", "structure": {"cell": {"a": 8.422}, "sites": [["Rb", "8c", 0.25, 0.25, 0.25], ["Co", "4a", 0, 0, 0], ["F", "24e", 0.2125, 0, 0]], "relaxed_in": "r²SCAN+U (U = 2.3 eV on Co)", "starting_structure": "a calculated one from the Materials Project"}, "values": {"refractive_index_at_long_wavelengths": 1.57, "electronic_permittivity": 2.45, "refractive_index_at_589_nm": 1.59, "abbe_number": 29, "onset_of_direct_absorption_at_1_per_μm_eV": 4.08, "onset_above_band_gap_eV": 0.11, "onset_of_direct_absorption_at_10_per_μm_eV": 5.02, "direct_absorption_at_589_nm_per_μm": 0, "efficiency_of_an_ideal_solar_cell_0.5_μm_thick_by_direct_absorption_percent": 0.0}, "ground_state": {"method": "r²SCAN+U", "program": "dft", "energy_above_hull_meV_per_atom": 0, "magnetic_order": "ferromagnetic", "kind_of_order_is_decided_in_this_method": false}, "notes_on_the_results": {"notes": ["Every transition is moved up by 1.60 eV, which makes the least direct gap 4.00 eV, as in HSE06. The band gap in HSE06 is 3.97 eV, and without phonons nothing is absorbed between the two.", "The transition across r²SCAN+U's least direct gap, at X, is forbidden or nearly so: its Kane energy 2|p|²/m is under 0.01 eV. No transition at that point up to 3.0 eV higher has a mean Kane energy of 1 eV.", "Some polarisation reaches 1 per μm at 4.06 eV, but from 4.15 to 4.67 eV none does, and only at 4.98 eV do they all. In between, the strongest absorption falls back to 0.00 per μm, at 4.31 eV.", "Up to 11 eV, the mean ε₂, smoothed, has 5 peaks, of which the lowest in energy and the most prominent are 1.8 at 5.3 eV, 3.1 at 5.7 eV, 4.9 at 7.3 eV and 4.3 at 8.0 eV.", "The order of its spins splits polarisations that the given structure makes alike, so the spread of the onsets is unsure, and the birefringence may owe something to that order.", "A weaker band lies below the main absorption, and the onset at 1 per μm may be either's.", "The remaining notes are on the crystal's structure and ground state.", "The crystal's relaxation began in space group I4/mmm with 9 atoms in the primitive cell, and ended within 0.03 Å of the higher symmetry of space group Fm-3m.", "The magnetic order is undecided, since the lowest states are too close to rank with confidence."]}, "run_times": {"this_property": ["HSE06 single point, 2 runs (9 atoms, 4×4×4 k-mesh, spin-polarised): 30 to 59 s each on 16 vCPUs (AMD EPYC).", "PBEsol+U single point (9 atoms, 16 k-points, spin-polarised): 3 s on 4 vCPUs (AMD EPYC).", "PBEsol+U search for the lowest filling of the orbitals (9 atoms, 16 k-points, spin-polarised, light settings): 27 s on 4 vCPUs (AMD EPYC).", "PBEsol+U single point, 3 runs (9 atoms, 16 k-points, spin-polarised): 5 to 6 s each on 4 vCPUs (AMD EPYC), summing to 16 s.", "r²SCAN+U single point with independent-particle optics, 2 runs (9 atoms, 320 k-points, spin-polarised): 39 s (1 k-point for the optics, 20 empty bands) and 17 min (36 empty bands) on 4 vCPUs (AMD EPYC).", "Together these used 99 vCPU-minutes."]}}